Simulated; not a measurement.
{"material": "Ag(001) on Al-ended Ti₃AlC₂(0001) (312 MAX structure)", "family": "metal films on conducting carbides and nitrides", "design": {"metal": "Ag(001)", "substrate": "Ti3AlC2(0001):Al"}, "interface": "Ag(001) on Al-ended Ti₃AlC₂(0001) (312 MAX structure)", "metal_structure": "fcc", "model": "A clean film on a clean face, at 0 K. It is strained to a common cell with at least six of its atoms to a layer, and never to a smaller one or a multiple of that, even where the two lattices match, so it usually meets the face at many different sites. The work of adhesion is the work to part them, or twice the metal's surface energy if that is less. The contact angle follows from it by the Young–Dupré equation.", "method": "r²SCAN+rVV10 with PAW at 450 eV, in the DFT code. The learned potential PET-MAD searched for the face's reconstruction and the film's placing, and DFT relaxed the lowest that it found, with the ceramic's lower half held and the film's outer layers rigid. There is no dipole correction. Each material's crystal and surface energy, and an insulator's band edges, were calculated once beforehand, and aren't among this design's timed runs.", "check_against_measurements": {"summary": "The work of adhesion was compared with published wetting, mostly read at second hand (Samsonov 1980, Xiao 1996, Nicholas 1998, Frage 2002, and others). Nearly all is of liquid drops, whose works were divided by 0.78, the median ratio of the liquids' measured tensions to the calculated surface energies. Only six pairs on these crystals were scored, too few for a verdict. Changes between Ag, Cu, Co and Ni on TiN were 0.89 J/m² off, against 1.68 for predicting none. The one change of substrate was 2.7 J/m² off, against a single doubtful angle for Co on ZrN, so the least change is supported only for a change of metal. On TiN and TiC, Ag, Cu, Co and Sn came out 0.5 to 1.2 J/m² too high. Pairs that reacted in the laboratory or were disputed were left out, though some are allowed here, such as Co on TiC. The angle was not scored, and the height is unchecked. Those six are all on the rock salt structure. Two that were found later, Cu on Mo₂C and Ag on Ti₂SnC, were missed by 0.1 and 0.2 J/m². The second was calculated to wet fully, so its value is just twice silver's surface energy. The other structures are unchecked, as are films of Sb, Bi and compounds.", "properties": {"work of adhesion": {"bar": "missed, with an error in a change of 1.30 J/m² where at most 0.45 was allowed, on 4 independent changes where 8 were needed", "least_change_taken_as_resolved": "1.5 J/m²"}}}, "known_limit": "The work to part is the strained film's, while the metal's surface energy is the unstrained one. The contact angle, the cap on the work of adhesion and any interface energy therefore mix the two, and may be biased where the strain changes the film's area by over 5%, as it does in this cell. The size of that bias wasn't calculated.", "warnings": ["This face's ending names its highest atoms, or an ionic crystal's highest cation, which needn't make up its whole outer plane."], "work_of_adhesion_J_per_m2": 2.25, "work_to_part_J_per_m2": 2.25, "work_to_part_before_sides_relax_J_per_m2": 2.44, "work_to_part_by_PET_MAD_J_per_m2": 2.02, "given_back_as_sides_relax_J_per_m2": {"film": 0.11, "ceramic": 0.08}, "contact_angle_degrees": 43, "metal_surface_energy_J_per_m2": 1.29, "ceramic_surface_energy_mean_of_both_faces_J_per_m2": 2.29, "first_layer_above_highest_ceramic_atom_angstrom": 2.01, "first_layer_to_nearest_ceramic_atom": {"Ag–Ti": {"least_angstrom": 4.27, "mean_angstrom": 4.48, "film_atoms": 11, "film_atoms_near_the_least": 9, "near_means_within_angstrom": 0.35}, "Ag–C": {"least_angstrom": 5.49, "mean_angstrom": 5.58, "film_atoms": 11, "film_atoms_near_the_least": 11, "near_means_within_angstrom": 0.35}, "Ag–Al": {"least_angstrom": 2.5, "mean_angstrom": 2.6, "film_atoms": 11, "film_atoms_near_the_least": 11, "near_means_within_angstrom": 0.35}}, "in_the_top_angstrom_of_a_cell_of_the_bare_face": "1 Al", "area_angstrom2": 97.6, "film_principal_strains": [0.0632, 0.0045], "angle_as_laid_between_film_shortest_in_plane_bond_and_face_shortest_repeat_degrees": 13.9, "k_mesh": [3, 3, 1], "crystals": ["Ti₃AlC₂ is indexed in P63/mmc, with a = 3.064 Å, c = 18.600 Å, as DFT relaxed it. It started from the Materials Project's entry mp-3747, which PET-MAD relaxed first."], "structure_relaxed_by_PET_MAD": {"cell_angstrom": [[-4.596, -7.96, 0.0], [10.724, -2.653, 0.0], [0.0, 0.0, 35.578]], "elements": ["Ti", "Ti", "Ti", "Ti", "Ti", "Ti", "Ti", "Ti", "Ti", "Ti", "Ti", "Ti", "C", "C", "C", "C", "C", "C", "C", "C", "C", "C", "C", "C", "Ti", "Ti", "Ti", "Ti", "Ti", "Ti", "Ti", "Ti", "Ti", "Ti", "Ti", "Ti", "C", "C", "C", "C", "C", "C", "C", "C", "C", "C", "C", "C", "Ti", "Ti", "Ti", "Ti", "Ti", "Ti", "Ti", "Ti", "Ti", "Ti", "Ti", "Ti", "Al", "Al", "Al", "Al", "Al", "Al", "Al", "Al", "Al", "Al", "Al", "Al", "Ti", "Ti", "Ti", "Ti", "Ti", "Ti", "Ti", "Ti", "Ti", "Ti", "Ti", "Ti", "C", "C", "C", "C", "C", "C", "C", "C", "C", "C", "C", "C", "Ti", "Ti", "Ti", "Ti", "Ti", "Ti", "Ti", "Ti", "Ti", "Ti", "Ti", "Ti", "C", "C", "C", "C", "C", "C", "C", "C", "C", "C", "C", "C", "Ti", "Ti", "Ti", "Ti", "Ti", "Ti", "Ti", "Ti", "Ti", "Ti", "Ti", "Ti", "Al", "Al", "Al", "Al", "Al", "Al", "Al", "Al", "Al", "Al", "Al", "Al", "Ag", "Ag", "Ag", "Ag", "Ag", "Ag", "Ag", "Ag", "Ag", "Ag", "Ag", "Ag", "Ag", "Ag", "Ag", "Ag", "Ag", "Ag", "Ag", "Ag", "Ag", "Ag", "Ag", "Ag", "Ag", "Ag", "Ag", "Ag", "Ag", "Ag", "Ag", "Ag", "Ag", "Ag", "Ag", "Ag", "Ag", "Ag", "Ag", "Ag", "Ag", "Ag", "Ag", "Ag"], "positions_angstrom": [[1.532, -6.191, 5.5], [-1.532, -6.191, 5.5], [6.128, -8.845, 5.5], [3.064, -3.538, 5.5], [0.0, -3.538, 5.5], [7.66, -6.191, 5.5], [4.596, -6.191, 5.5], [0.0, -8.845, 5.5], [1.532, -0.884, 5.5], [9.192, -3.538, 5.5], [6.128, -3.538, 5.5], [3.064, -8.845, 5.5], [3.064, -7.076, 6.523], [0.0, -7.076, 6.523], [-3.064, -7.076, 6.523], [4.596, -4.422, 6.523], [1.532, -4.422, 6.523], [-1.532, -4.422, 6.523], [6.128, -7.076, 6.523], [6.128, -1.769, 6.523], [3.064, -1.769, 6.523], [0.0, -1.769, 6.523], [7.66, -4.422, 6.523], [4.596, -9.729, 6.523], [4.596, -7.961, 7.852], [1.532, -7.961, 7.852], [-1.532, -7.961, 7.852], [6.128, -5.307, 7.852], [3.064, -5.307, 7.852], [0.0, -5.307, 7.852], [-3.064, -5.307, 7.852], [7.66, -2.654, 7.852], [4.596, -2.654, 7.852], [1.532, -2.654, 7.852], [-1.532, -2.654, 7.852], [0.0, -0.0, 7.852], [1.532, -6.192, 9.13], [-1.532, -6.192, 9.13], [6.128, -8.845, 9.13], [3.064, -3.538, 9.13], [-0.0, -3.538, 9.13], [7.66, -6.192, 9.13], [4.596, -6.192, 9.13], [-0.0, -8.845, 9.13], [1.532, -0.885, 9.13], [9.192, -3.538, 9.13], [6.128, -3.538, 9.13], [3.064, -8.845, 9.13], [3.064, -7.076, 10.205], [-0.0, -7.076, 10.205], [-3.064, -7.076, 10.205], [4.596, -4.423, 10.205], [1.532, -4.423, 10.205], [-1.532, -4.423, 10.205], [6.128, -7.076, 10.205], [6.128, -1.769, 10.205], [3.064, -1.769, 10.205], [-0.0, -1.769, 10.205], [7.66, -4.423, 10.205], [4.596, -9.73, 10.205], [4.596, -7.96, 12.492], [1.532, -7.96, 12.492], [-1.532, -7.96, 12.492], [6.128, -5.307, 12.492], [3.064, -5.307, 12.492], [0.0, -5.307, 12.492], [-3.064, -5.307, 12.492], [7.66, -2.653, 12.492], [4.596, -2.653, 12.492], [1.532, -2.653, 12.492], [-1.532, -2.653, 12.492], [0.0, 0.0, 12.492], [3.066, -7.08, 14.786], [0.003, -7.08, 14.781], [-3.064, -7.077, 14.779], [4.598, -4.426, 14.787], [1.534, -4.428, 14.782], [-1.532, -4.423, 14.781], [6.127, -7.074, 14.784], [6.13, -1.773, 14.787], [3.067, -1.774, 14.781], [-0.001, -1.772, 14.78], [7.659, -4.422, 14.786], [4.594, -9.73, 14.784], [1.534, -6.199, 15.861], [-1.532, -6.194, 15.853], [6.127, -8.844, 15.856], [3.067, -3.545, 15.859], [-0.002, -3.543, 15.855], [7.657, -6.19, 15.86], [4.598, -6.194, 15.865], [0.003, -8.852, 15.859], [1.533, -0.889, 15.852], [9.19, -3.54, 15.859], [6.129, -3.541, 15.867], [3.065, -8.85, 15.864], [4.597, -7.959, 17.163], [1.534, -7.972, 17.164], [-1.528, -7.961, 17.147], [6.128, -5.298, 17.177], [3.068, -5.314, 17.161], [-0.002, -5.315, 17.15], [-3.067, -5.297, 17.155], [7.657, -2.658, 17.174], [4.602, -2.66, 17.17], [1.532, -2.66, 17.144], [-1.54, -2.651, 17.157], [-0.004, 0.004, 17.146], [3.07, -7.091, 18.459], [-0.005, -7.091, 18.448], [-3.063, -7.065, 18.427], [4.598, -4.418, 18.478], [1.531, -4.443, 18.438], [-1.541, -4.419, 18.446], [6.131, -7.063, 18.462], [6.128, -1.783, 18.476], [3.066, -1.775, 18.439], [0.0, -1.772, 18.428], [7.656, -4.416, 18.486], [4.603, -9.731, 18.457], [1.529, -6.22, 19.523], [-1.535, -6.188, 19.518], [6.14, -8.83, 19.522], [3.037, -3.54, 19.527], [0.003, -3.547, 19.502], [7.662, -6.182, 19.554], [4.59, -6.188, 19.546], [-0.013, -8.856, 19.541], [1.533, -0.871, 19.488], [9.219, -3.54, 19.531], [6.121, -3.532, 19.593], [3.072, -8.859, 19.547], [4.601, -7.932, 21.774], [1.54, -8.247, 21.86], [-1.59, -7.942, 21.749], [6.044, -5.326, 21.931], [2.942, -5.305, 21.764], [0.047, -5.395, 21.717], [7.722, -7.899, 21.852], [7.857, -2.765, 21.859], [4.33, -2.703, 21.879], [1.403, -2.524, 21.69], [9.337, -5.361, 21.79], [10.85, -2.515, 21.761], [10.313, -11.547, 23.931], [1.516, -11.122, 23.866], [3.542, -9.051, 23.929], [5.871, -11.78, 23.95], [8.187, -13.742, 24.056], [10.228, -15.79, 24.065], [3.368, -13.306, 23.995], [5.484, -15.208, 24.026], [12.244, -9.197, 23.825], [1.387, -15.355, 23.968], [7.988, -9.582, 23.942], [10.202, -9.53, 25.97], [12.301, -11.687, 26.009], [3.81, -7.185, 26.041], [5.869, -9.425, 25.968], [8.032, -11.546, 25.994], [10.176, -13.656, 26.05], [3.65, -11.227, 25.971], [5.747, -13.442, 26.138], [7.865, -15.6, 26.113], [1.464, -13.203, 26.088], [3.469, -15.409, 26.043], [10.15, -11.631, 28.04], [1.516, -11.148, 28.04], [3.744, -9.218, 28.04], [5.833, -11.39, 28.04], [7.922, -13.56, 28.04], [10.011, -15.732, 28.04], [3.605, -13.319, 28.04], [5.694, -15.49, 28.04], [12.379, -9.701, 28.04], [1.376, -15.249, 28.04], [8.061, -9.46, 28.04], [10.22, -9.58, 30.078], [12.309, -11.751, 30.078], [3.814, -7.168, 30.078], [5.903, -9.339, 30.078], [7.992, -11.51, 30.078], [10.081, -13.681, 30.078], [3.674, -11.269, 30.078], [5.763, -13.44, 30.078], [7.852, -15.611, 30.078], [1.446, -13.199, 30.078], [3.535, -15.37, 30.078]]}, "structure_relaxed_by_DFT": {"cell_angstrom": [[-4.596, -7.96, 0.0], [10.724, -2.653, 0.0], [0.0, 0.0, 35.578]], "elements": ["Ti", "Ti", "Ti", "Ti", "Ti", "Ti", "Ti", "Ti", "Ti", "Ti", "Ti", "Ti", "C", "C", "C", "C", "C", "C", "C", "C", "C", "C", "C", "C", "Ti", "Ti", "Ti", "Ti", "Ti", "Ti", "Ti", "Ti", "Ti", "Ti", "Ti", "Ti", "C", "C", "C", "C", "C", "C", "C", "C", "C", "C", "C", "C", "Ti", "Ti", "Ti", "Ti", "Ti", "Ti", "Ti", "Ti", "Ti", "Ti", "Ti", "Ti", "Al", "Al", "Al", "Al", "Al", "Al", "Al", "Al", "Al", "Al", "Al", "Al", "Ti", "Ti", "Ti", "Ti", "Ti", "Ti", "Ti", "Ti", "Ti", "Ti", "Ti", "Ti", "C", "C", "C", "C", "C", "C", "C", "C", "C", "C", "C", "C", "Ti", "Ti", "Ti", "Ti", "Ti", "Ti", "Ti", "Ti", "Ti", "Ti", "Ti", "Ti", "C", "C", "C", "C", "C", "C", "C", "C", "C", "C", "C", "C", "Ti", "Ti", "Ti", "Ti", "Ti", "Ti", "Ti", "Ti", "Ti", "Ti", "Ti", "Ti", "Al", "Al", "Al", "Al", "Al", "Al", "Al", "Al", "Al", "Al", "Al", "Al", "Ag", "Ag", "Ag", "Ag", "Ag", "Ag", "Ag", "Ag", "Ag", "Ag", "Ag", "Ag", "Ag", "Ag", "Ag", "Ag", "Ag", "Ag", "Ag", "Ag", "Ag", "Ag", "Ag", "Ag", "Ag", "Ag", "Ag", "Ag", "Ag", "Ag", "Ag", "Ag", "Ag", "Ag", "Ag", "Ag", "Ag", "Ag", "Ag", "Ag", "Ag", "Ag", "Ag", "Ag"], "positions_angstrom": [[1.532, -6.191, 5.5], [-1.532, -6.191, 5.5], [6.128, -8.845, 5.5], [3.064, -3.538, 5.5], [0.0, -3.538, 5.5], [7.66, -6.191, 5.5], [4.596, -6.191, 5.5], [0.0, -8.845, 5.5], [1.532, -0.884, 5.5], [9.192, -3.538, 5.5], [6.128, -3.538, 5.5], [3.064, -8.845, 5.5], [3.064, -7.076, 6.523], [0.0, -7.076, 6.523], [-3.064, -7.076, 6.523], [4.596, -4.422, 6.523], [1.532, -4.422, 6.523], [-1.532, -4.422, 6.523], [6.128, -7.076, 6.523], [6.128, -1.769, 6.523], [3.064, -1.769, 6.523], [0.0, -1.769, 6.523], [7.66, -4.422, 6.523], [4.596, -9.729, 6.523], [4.596, -7.961, 7.852], [1.532, -7.961, 7.852], [-1.532, -7.961, 7.852], [6.128, -5.307, 7.852], [3.064, -5.307, 7.852], [0.0, -5.307, 7.852], [-3.064, -5.307, 7.852], [7.66, -2.654, 7.852], [4.596, -2.654, 7.852], [1.532, -2.654, 7.852], [-1.532, -2.654, 7.852], [0.0, -0.0, 7.852], [1.532, -6.192, 9.13], [-1.532, -6.192, 9.13], [6.128, -8.845, 9.13], [3.064, -3.538, 9.13], [-0.0, -3.538, 9.13], [7.66, -6.192, 9.13], [4.596, -6.192, 9.13], [-0.0, -8.845, 9.13], [1.532, -0.885, 9.13], [9.192, -3.538, 9.13], [6.128, -3.538, 9.13], [3.064, -8.845, 9.13], [3.064, -7.076, 10.205], [-0.0, -7.076, 10.205], [-3.064, -7.076, 10.205], [4.596, -4.423, 10.205], [1.532, -4.423, 10.205], [-1.532, -4.423, 10.205], [6.128, -7.076, 10.205], [6.128, -1.769, 10.205], [3.064, -1.769, 10.205], [-0.0, -1.769, 10.205], [7.66, -4.423, 10.205], [4.596, -9.73, 10.205], [4.596, -7.96, 12.492], [1.532, -7.96, 12.492], [-1.532, -7.96, 12.492], [6.128, -5.307, 12.492], [3.064, -5.307, 12.492], [0.0, -5.307, 12.492], [-3.064, -5.307, 12.492], [7.66, -2.653, 12.492], [4.596, -2.653, 12.492], [1.532, -2.653, 12.492], [-1.532, -2.653, 12.492], [0.0, 0.0, 12.492], [3.061, -7.071, 14.783], [-0.001, -7.072, 14.778], [-3.068, -7.068, 14.775], [4.595, -4.417, 14.784], [1.529, -4.42, 14.777], [-1.537, -4.414, 14.777], [6.123, -7.066, 14.781], [6.126, -1.764, 14.784], [3.063, -1.766, 14.777], [-0.006, -1.763, 14.775], [7.654, -4.413, 14.783], [4.589, -9.722, 14.781], [1.529, -6.189, 15.854], [-1.537, -6.184, 15.847], [6.123, -8.833, 15.85], [3.062, -3.534, 15.852], [-0.006, -3.533, 15.848], [7.654, -6.179, 15.856], [4.593, -6.183, 15.859], [-0.002, -8.841, 15.854], [1.528, -0.878, 15.844], [9.185, -3.529, 15.855], [6.125, -3.53, 15.863], [3.06, -8.839, 15.86], [4.592, -7.95, 17.149], [1.527, -7.962, 17.151], [-1.535, -7.952, 17.136], [6.124, -5.29, 17.162], [3.061, -5.304, 17.147], [-0.007, -5.306, 17.139], [-3.07, -5.289, 17.144], [7.654, -2.648, 17.16], [4.593, -2.649, 17.155], [1.527, -2.65, 17.131], [-1.541, -2.643, 17.146], [-0.006, 0.013, 17.135], [3.062, -7.079, 18.436], [-0.011, -7.079, 18.429], [-3.071, -7.054, 18.41], [4.591, -4.406, 18.45], [1.525, -4.434, 18.416], [-1.545, -4.408, 18.428], [6.124, -7.049, 18.441], [6.121, -1.766, 18.449], [3.057, -1.763, 18.417], [-0.002, -1.764, 18.41], [7.653, -4.4, 18.459], [4.597, -9.719, 18.437], [1.523, -6.209, 19.506], [-1.548, -6.179, 19.502], [6.131, -8.818, 19.501], [3.032, -3.53, 19.502], [0.001, -3.54, 19.483], [7.655, -6.166, 19.536], [4.585, -6.175, 19.522], [-0.024, -8.846, 19.522], [1.525, -0.862, 19.468], [9.217, -3.53, 19.516], [6.114, -3.516, 19.564], [3.065, -8.846, 19.524], [4.574, -7.889, 21.751], [1.522, -8.299, 21.839], [-1.609, -7.933, 21.729], [6.03, -5.308, 21.889], [2.907, -5.28, 21.732], [0.036, -5.406, 21.687], [7.717, -7.85, 21.846], [7.875, -2.81, 21.85], [4.31, -2.745, 21.873], [1.393, -2.474, 21.651], [9.362, -5.377, 21.76], [10.877, -2.458, 21.744], [10.379, -11.548, 23.85], [1.533, -11.179, 23.829], [3.511, -9.078, 23.864], [5.788, -11.776, 23.86], [8.274, -13.781, 23.934], [10.267, -15.84, 23.982], [3.337, -13.42, 23.902], [5.555, -15.197, 23.988], [12.275, -9.225, 23.771], [1.347, -15.41, 23.949], [8.016, -9.546, 23.91], [10.217, -9.553, 25.841], [12.303, -11.722, 25.882], [3.786, -7.198, 25.915], [5.876, -9.466, 25.852], [8.036, -11.581, 25.826], [10.177, -13.677, 25.914], [3.669, -11.267, 25.812], [5.772, -13.435, 26.011], [7.865, -15.601, 25.97], [1.47, -13.22, 25.967], [3.494, -15.421, 25.921], [10.155, -11.646, 27.851], [1.52, -11.163, 27.851], [3.748, -9.234, 27.851], [5.838, -11.405, 27.851], [7.927, -13.576, 27.851], [10.016, -15.747, 27.851], [3.609, -13.334, 27.851], [5.698, -15.505, 27.851], [12.383, -9.716, 27.851], [1.381, -15.264, 27.851], [8.066, -9.475, 27.851], [10.224, -9.595, 29.889], [12.314, -11.766, 29.889], [3.818, -7.183, 29.889], [5.907, -9.354, 29.889], [7.996, -11.525, 29.889], [10.085, -13.696, 29.889], [3.679, -11.284, 29.889], [5.768, -13.455, 29.889], [7.857, -15.626, 29.889], [1.45, -13.214, 29.889], [3.54, -15.385, 29.889]]}, "run_times": ["search of a film's placings with PET-MAD (188 atoms): 57 s on 16 vCPUs (Intel Xeon).", "r²SCAN+rVV10 relaxation of a slab, 5 runs (44 to 188 atoms): 69 to 2,144 s each on 16 vCPUs (AMD EPYC, Intel Xeon)."]}